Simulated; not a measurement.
{"formula": "Ag2TeO4", "space_group": "Pbam", "property": "plasma frequency and Fermi velocity", "method": {"name": "r²SCAN", "program": "The DFT code and BoltzTraP2 26.3.1", "known_error": "In our tests on 28 metals, its plasma frequencies missed the measured ones by 13% in the median and were mostly too high, most of all in the magnets Fe and FeSn, at 1.7 and 2.6 times the measured."}, "notes": ["BoltzTraP2 interpolated the bands from 3360 irreducible k-points. The sums over the Fermi surface are at 300 K, without spin–orbit coupling. The plasma frequency is Drude's, unscreened. All electrons are taken to have one mean free path λ, which isn't calculated. Correlations that make electrons heavier are left out.", "The remaining notes are on the crystal's structure and ground state.", "r²SCAN puts Cu's and Ag's filled d levels too high, so such a compound's gap is typically 0.8 to 1.5 eV too narrow, and can close."], "caution": "Some of these results are doubtful; see the notes after them.", "structure": {"cell": {"a": 5.646, "b": 10.852, "c": 3.078}, "sites": [["Ag", "4g", 0.0434, 0.3149, 0], ["Te", "2b", 0, 0, 0.5], ["O", "4g", 0.2178, 0.0418, 0], ["O", "4h", 0.119, 0.839, 0.5]], "relaxed_in": "r²SCAN", "starting_structure": "a calculated one from the Alexandria database"}, "values": {"plasma_frequency_eV": 0.47, "rms_fermi_velocity_1e5_m_per_s": 1.96, "resistivity_times_mean_free_path_1e-16_ohm_m2": 653, "lowest_plasma_frequency_eV": 0.42, "highest_plasma_frequency_eV": 0.51, "resistivity_times_mean_free_path_along_best_axis_1e-16_ohm_m2": 536, "resistivity_times_mean_free_path_along_worst_axis_1e-16_ohm_m2": 842}, "ground_state": {"method": "r²SCAN", "program": "dft", "energy_above_hull_meV_per_atom": 44, "magnetic_order": "none"}, "notes_on_the_results": {"notes": ["The plasma frequency is 0.51 eV along c, 0.47 along b and 0.42 along a, with a root mean square of 0.47. On their own k-mesh, these sums have 0.030 states per eV and atom at the Fermi level.", "The resistivity times λ is 536 × 10⁻¹⁶ Ω m² along c, 650 along a and 842 along b, with a harmonic mean of 653.", "In this method it has few carriers, whose number rests on a slight overlap of the bands, so these figures are only rough.", "The remaining notes are on the crystal's structure and ground state.", "The crystal lies 44 meV per atom above another structure of this formula, one from the Materials Project in space group C2/c."]}, "run_times": {"this_property": ["r²SCAN single point with band energies, 13 runs (14 atoms, 240 k-points): from 11 s (bands at 84 k-points) to 28 s (bands at 840 k-points) on 16 vCPUs (AMD EPYC), summing to 4.0 min.", "BoltzTraP2, band interpolation and Boltzmann transport, 4 runs (14 atoms, 5 bands): from 3 s (504 irreducible k-points) to 15 s (1,296 irreducible k-points) on 4 vCPUs (AMD EPYC), summing to 26 s.", "BoltzTraP2, band interpolation and Boltzmann transport (14 atoms, 5 bands, 3,360 irreducible k-points): 39 s on 32 vCPUs (AMD EPYC).", "Together these used 87 vCPU-minutes."]}}